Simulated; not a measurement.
{"formula": "AgIrS2", "space_group": "P2/c", "property": "spin–orbit splittings at the band edges", "method": {"name": "r²SCAN with spin–orbit coupling", "program": "dft", "known_error": "In our tests on 11 semiconductors with no atom heavier than tellurium, r²SCAN's split-off energies were typically 5% under the measured ones (in Carrier and Wei, arXiv:cond-mat/0403409), while its gaps are usually too narrow, and its spin splittings have had only one test against measurement (Sakano et al., arXiv:1205.3005)."}, "notes": ["The bands, and so the gap, were made self-consistent with spin–orbit coupling, with no atom moved.", "The crystal has an inversion, which with time reversal keeps every level twofold, so no band's spins are split.", "Coordinates of k are in the reciprocal axes of the conventional cell.", "The remaining notes are on the crystal's structure and ground state.", "r²SCAN puts Cu's and Ag's filled d levels too high, so such a compound's gap is typically 0.6 to 1.1 eV too narrow, and can close."], "caution": "The crystal's structure or ground state is in some doubt; see the notes after the results.", "structure": {"cell": {"a": 6.953, "b": 3.572, "c": 6.21, "beta": 99.47}, "sites": [["Ag", "2a", 0, 0, 0], ["Ir", "2f", 0.5, 0.2482, 0.25], ["S", "4g", 0.3282, 0.2426, 0.5504]], "relaxed_in": "r²SCAN", "starting_structure": "a calculated one from the Alexandria database"}, "values": {"r²SCAN_gap_without_the_coupling_eV": 0.83, "r²SCAN_gap_with_the_coupling_eV": 0.88, "valence_top_at": "zone-boundary point k = (0, 0.5, 0)", "conduction_bottom_at": "near k = (0.42, 0, 0.4)", "valence_spin_splitting_meV": 0, "valence_spin_splitting_coefficient_α_eV_Å": 0, "conduction_spin_splitting_meV": 0, "conduction_spin_splitting_coefficient_α_eV_Å": 0}, "ground_state": {"method": "r²SCAN", "program": "dft", "energy_above_hull_meV_per_atom": 32, "magnetic_order": "none"}, "notes_on_the_results": {"notes": ["Without the coupling, neither edge is a threefold level that lies clear of the other bands, so no split-off energy is given.", "The remaining notes are on the crystal's structure and ground state.", "The crystal lies 32 meV per atom above another structure of this formula, one from Alexandria in space group P2_1/m."]}, "run_times": {"this_property": ["r²SCAN+SOC single point with band energies (8 atoms, 100 k-points, with a search for the band edges over many further k-points): 9 s on 16 vCPUs (Intel Xeon)."]}}